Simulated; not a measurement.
{"what": "Modifying a surface, as before an etch: added HF, on hydroxylated anatase TiO₂(001), with 4.7 terminal OH per nm²", "coverage": "6 HF molecules in the cell, which is 4.7 per nm², or 2/3 for each (1×1) cell of the unreconstructed face", "series": "The coverage changes, through 1, 2, 4, 6 and 8 in the cell.", "method": "Plane-wave PAW DFT in our DFT code, with a smooth cutoff centred on 570 eV, a Γ-centred 2×2 mesh, a dipole correction, and Gaussian smearing of 0.02 eV, extrapolated to zero. Slabs and gases were relaxed in r²SCAN+rVV10. RPBE, rev-vdW-DF2 and HSE06 are single points on the r²SCAN+rVV10 structures and lattice, and of those only rev-vdW-DF2 has dispersion. The cell keeps the untreated lattice, so a modified layer can be strained. Energies have no zero-point, thermal or spin–orbit terms, and none is a barrier. Each slab's energy had a search for lower electronic states, spin-polarised ones included (a lighter one in HSE06). Each gas is the lowest of a few shapes, in each functional's own lowest spin, which needn't be the measured ground state.", "starting_surface": "Ti₃₆H₁₂O₇₈, over 128.3 Å². The slab was cut from the bulk crystal, with 4 trilayers, of which the lowest 2 are held. Split water has opened every third row of its Ti–O–Ti bridges, at places that were sought with the learned potential PET-MAD and ranked in r²SCAN+rVV10. Its back has the same ending, which is held too. The spacing of the opened rows is this cell's, and the slab leaves out the real clean face's reconstruction. One OH in six gives no hydrogen bond.", "search": "Basin hopping with short anneals, on the learned potentials PET-MAD-XS and PET-MAD-S (1.6), which have no spin, tried 9,196 structures, with the added atoms on the surface, in its bonds and beneath it. From the lowest, 200 more were tried on another learned potential. The lowest structures at a neighbouring coverage (after a further search) and with other added elements were also tried here, first on a learned potential. The structure shown was missed by this coverage's own search, and found by a further search from a neighbouring coverage's lowest. The surface's own atoms could move, but none was added or lost. A structure didn't count if a molecule had come off (but for a hydride that hydrogen bonds hold), if two like added atoms had bonded, if one lay among the held atoms, or if it stood over 6 Å above the starting top. DFT calculated 23 of them and relaxed 17, with PET-MAD-S choosing the optimiser's steps. The lowest in this cell needn't be the real surface's form, nor one that it can reach.", "known_errors": "This surface's values haven't been checked against measurements. On elemental metals, r²SCAN+rVV10 overbound 14 measured adatoms by a mean 12% of their bonds (0.41 eV), and RPBE erred by 5%. Against nine measured enthalpies of reactions among main-group gases, the bare electronic energies were off by a mean 2% (0.16 eV) in r²SCAN+rVV10, 8% in RPBE, 5% in rev-vdW-DF2 and 2% in HSE06. Against four of tungsten's fluorides, which also lack spin–orbit coupling, r²SCAN+rVV10 overbound by a mean 7% (0.9 eV). Removal energies haven't been checked against measurements, and aren't etch rates. They can jump by several eV between coverages, with how well the hole heals. Of about 1,600 whose remaining atoms another calculation also reached, a fifth were over 10% lower with the rest in its lowest known form. RPBE's removal energies can be far below the others'. In one test each on Si, TiN and HfO₂, relaxing the slabs in RPBE at its own volume raised them by 1, 5 and 19% (up to 0.65 eV), which closed under a fifth of that difference. A second search, twice as hard and from another seed, ended over 0.05 eV a cell above or below the first in 3 of 78 plain overlayers, and in 33 of 76 rebuilt layers. Those 33 differed by a median 3% of the mean reaction energy (0.04 eV), and four by over 10%. On the same structures and one k-point, VASP differed from our DFT code by a mean 0.7% in both 173 reaction energies (0.01 eV) and 100 removal energies (0.03 eV). Lower structures can still have been missed. A rebuilt layer's shift of levels depends on the structure that its search ended in, which all the methods share. In 76 such layers a second search moved it by a mean 22% (0.24 eV) in r²SCAN+rVV10, and by up to 2 eV, with a change of sign. It moved 78 plain overlayers' shifts by a mean 4%, and seven of those by 0.05 to 0.5 eV.", "lowest_structure_in_r²SCAN+rVV10": "Back bonds broken in the cell: 2. Added atoms that lie beneath a neighbour, other than H on N, O or a halogen: 0. Still whole: 0 of the 6 HF. Formed, and still on the surface: 5 H₂O (3 bonded to an atom of the surface).", "reaction_energies_eV (negative is downhill)": [{"reaction": "HF(g) → HF(surface, split or whole)", "mean_from_the_starting_surface": {"r²SCAN+rVV10": -1.32, "RPBE": -0.74, "rev-vdW-DF2": -1.14, "HSE06": -1.04}, "methods_on_its_sign": "they agree", "mean_from_4_to_6_in_the_cell": {"r²SCAN+rVV10": -1.37, "RPBE": -0.68, "rev-vdW-DF2": -1.15, "HSE06": -1.04}}], "taking_off_an_atom": {"about": "The energy to take one atom of the surface into the gas, alone or with ligands from within 5 Å. PET-MAD-S ranked up to 12 unlike atoms that have enough within that reach, mostly with only their own and the nearest others, and DFT relaxed what the easiest of those left behind. That had no further search, so each value is an upper bound on its reaction's energy in this cell. A lone atom was taken from a modified site. Bonds and moves are net changes, since a like atom can drop into the hole. Only these products were tried.", "from_this_surface": [{"leaves_as": "TiF₄(g)", "its_unpaired_electrons_in_r²SCAN+rVV10": 0, "energy_eV": {"r²SCAN+rVV10": 4.2, "RPBE": 1.8, "rev-vdW-DF2": 3.43, "HSE06": 3.29}, "methods_on_the_sign": "they agree", "bonds_cut": {"Ti–O": 3, "Ti–F": 3}, "its_ligands": "It had 3 of its 4 ligands, and took 1 from other atoms.", "atoms_tried": 5, "largest_move_of_the_rest_Å": 3.61, "with_the_rest_in_its_lowest_known_form": {"about": "Another calculation reached a lower structure of the remaining atoms, by taking TiF₄ off the surface with added HF (6 in the cell), in another structure of that surface. Getting there from this one may take several hops, which weren't calculated.", "energy_eV": {"r²SCAN+rVV10": 4.02, "RPBE": 1.28, "rev-vdW-DF2": 3.14, "HSE06": 2.83}}}, {"leaves_as": "H₂O(g)", "its_unpaired_electrons_in_r²SCAN+rVV10": 0, "energy_eV": {"r²SCAN+rVV10": 0.89, "RPBE": 0.54, "rev-vdW-DF2": 0.84, "HSE06": 0.73}, "methods_on_the_sign": "they agree", "its_ligands": "It had 2 of its 2 ligands already.", "atoms_tried": 12, "largest_move_of_the_rest_Å": 1.14}]}, "the_modified_layer": {"about": "All in r²SCAN+rVV10, as means over each group. For the surface's own atoms, two numbers are the values before and after the modification. Bonds are judged by distance. A back bond joins two of the starting surface's atoms, other than H and terminal groups, and counts as broken once it's 25% longer or another atom has gone into it. ICOHP (more negative for a stronger covalent bond, and not a bond energy) and the bond order ICOBI come from our DFT code's own, still provisional projection, and compare only between bonds of the same elements. Bader's charges are left out where their basins are in doubt. Löwdin's depend on the projection, and show only trends.", "added_atoms": [{"atoms": "3 F, bonded to 2 Ti", "height_over_those_Å": 0.05, "Bader_charge_e": -0.74, "Löwdin_charge_e": -0.5, "F–Ti": {"length_Å": 1.993, "range_Å": [1.87, 2.08], "ICOHP_eV": -3.2, "ICOBI": 0.36}}, {"atoms": "3 F, bonded to 1 Ti", "height_over_those_Å": 1.72, "Bader_charge_e": -0.7, "Löwdin_charge_e": -0.49, "F–Ti": {"length_Å": 1.848, "ICOHP_eV": -4.93, "ICOBI": 0.67}}, {"atoms": "6 H, bonded to 1 O", "height_over_those_Å": 0.29, "Bader_charge_e": 0.62, "Löwdin_charge_e": 0.42, "H–O": {"length_Å": 0.975, "range_Å": [0.96, 1.01], "ICOHP_eV": -9.18, "ICOBI": 0.76}}], "lowest_and_highest_added_atom_over_the_starting_top_Å": [-2.45, 1.62], "mean_distance_to_the_nearest_like_added_atom_Å": {"F": 2.79, "H": 2.89}, "the_surface's_atoms": [{"atoms": "5 O, bonded to 1 H of the added atoms", "rise_Å": 1.01, "Bader_charge_e": [-1.14, -1.21], "change_of_Löwdin_charge_e": -0.01, "back_bonds_an_atom": {"before": 0.8, "kept": 0.4, "broken": 0.4}, "kept_back_bonds": {"to": "Ti", "length_Å": [1.828, 1.971], "ICOHP_eV": [-5.89, -4.34], "ICOBI": [0.915, 0.669]}}, {"atoms": "1 lifted O, bonded to 1 H of the added atoms", "rise_Å": 1.53, "Bader_charge_e": [-1.18, -1.23], "change_of_Löwdin_charge_e": -0.02}, {"atoms": "4 Ti, bonded to 1 F of the added atoms", "rise_Å": -0.03, "Bader_charge_e": [2.31, 2.36], "change_of_Löwdin_charge_e": 0.03, "back_bonds_an_atom": {"before": 4.2, "kept": 4.2}, "kept_back_bonds": {"to": "O", "length_Å": [1.917, 1.926], "ICOHP_eV": [-4.63, -4.58], "ICOBI": [0.695, 0.689]}}, {"atoms": "1 Ti, bonded to 2 F of the added atoms", "rise_Å": 0.16, "Bader_charge_e": [2.32, 2.4], "change_of_Löwdin_charge_e": 0.08, "back_bonds_an_atom": {"before": 5.0, "kept": 4.0, "broken": 1.0}, "kept_back_bonds": {"to": "O", "length_Å": [1.898, 1.933], "ICOHP_eV": [-4.71, -4.52], "ICOBI": [0.695, 0.691]}}, {"atoms": "1 Ti, bonded to 3 F of the added atoms", "rise_Å": -0.1, "Bader_charge_e": [2.32, 2.45], "change_of_Löwdin_charge_e": 0.1, "back_bonds_an_atom": {"before": 4.0, "kept": 3.0, "broken": 1.0}, "kept_back_bonds": {"to": "O", "length_Å": [1.974, 1.929], "ICOHP_eV": [-3.93, -4.36], "ICOBI": [0.578, 0.671]}}], "broken_back_bonds_in_the_cell": 2, "held_by_hydrogen_bonds_alone": {"H₂O": 2}}, "levels_eV": {"about": "The edges are the highest filled and lowest empty levels on the mesh, from the vacuum over the top face. The whole slab's are often states of its untreated back, so the upper half's take only levels with a third or more of their weight above about the starting slab's middle, and can jump by 1 eV or more as a level crosses that share. They are a thin slab's, which may be surface states, and aren't the bulk's ionisation energy or electron affinity.", "edges": {"r²SCAN+rVV10": {"before": {"whole_slab": [-7.97, -5.15], "upper_half": [-7.97, -5.15]}, "after": {"whole_slab": [-7.07, -4.37], "upper_half": [-7.07, -4.37]}}, "HSE06": {"before": {"whole_slab": [-8.77, -4.8], "upper_half": [-8.77, -4.8]}, "after": {"whole_slab": [-7.83, -4.0], "upper_half": [-7.83, -4.0]}}}, "rise_of_the_vacuum_level_over_the_held_atoms'_potential": {"r²SCAN+rVV10": -0.79, "RPBE": -0.74, "rev-vdW-DF2": -0.75, "HSE06": -0.82}}, "other_structures": {"others_that_r²SCAN+rVV10_relaxed_to_within_0.01_to_0.2_eV_a_cell": 7, "some_with_other_sites_or_bonds (which needn't be the next lowest)": [{"r²SCAN+rVV10_energy_above_this_one_eV_a_cell": 0.07, "added_atoms": "6 H bonded to 1 O; 3 F bonded to 1 Ti; 3 F bonded to 2 Ti. Broken bonds of the surface's own: 1."}, {"r²SCAN+rVV10_energy_above_this_one_eV_a_cell": 0.26, "added_atoms": "6 H bonded to 1 O; 4 F bonded to 1 Ti; 2 F bonded to 2 Ti. Broken bonds of the surface's own: 0."}]}, "structure": {"about": "Relaxed in r²SCAN+rVV10, in Cartesian Å, and without its 63 deepest atoms.", "cell": [[11.325, 0.0, 0.0], [0.0, 11.325, 0.0], [0.0, 0.0, 31.0]], "added": ["H 1.76 3.29 15.41", "H 1.31 8.28 14.09", "H 2.69 6.44 13.83", "H 10.55 6.44 13.80", "H 0.07 10.46 13.67", "H 3.55 0.49 13.54", "F 3.71 9.73 13.31", "F 0.16 1.72 13.27", "F 7.55 2.48 12.96", "F 11.27 3.74 11.71", "F 11.30 11.28 11.41", "F 3.78 11.31 11.34"], "others": ["O 2.00 3.20 14.48", "O 2.09 7.81 14.44", "H 2.81 8.44 14.25", "H 1.21 2.81 14.05", "H 3.13 1.99 13.99", "H 2.75 4.81 13.82", "O 3.18 5.63 13.49", "O 10.57 5.54 13.44", "H 9.62 5.26 13.41", "O 3.70 1.44 13.40", "O 0.07 9.55 13.36", "H 7.66 4.13 13.18", "O 7.82 5.09 13.10", "O 7.56 7.69 12.02", "O 7.58 11.12 12.00", "O 3.82 3.71 11.82", "O 0.06 7.44 11.77", "O 3.78 7.47 11.75", "Ti 0.03 9.22 11.53", "Ti 7.53 5.99 11.53", "Ti 3.77 9.24 11.51", "Ti 3.76 5.61 11.49", "Ti 7.56 1.46 11.45", "Ti 0.01 1.83 11.41", "Ti 3.81 2.00 11.40", "Ti 11.29 5.70 11.36", "Ti 7.56 9.39 11.28", "O 5.68 5.60 11.13", "O 9.43 1.85 11.07", "O 1.89 9.39 11.07", "O 5.71 1.82 11.05", "O 1.84 5.51 11.04", "O 1.87 1.89 11.04", "O 5.65 9.40 11.04", "O 9.47 9.37 11.03", "O 9.39 5.63 11.01", "O 3.77 5.57 9.53", "O 7.51 5.71 9.52", "O 7.56 1.71 9.49", "O 11.29 5.62 9.46", "O 3.76 9.34 9.45", "O 11.32 1.90 9.45", "O 3.79 1.97 9.45", "O 7.55 9.43 9.44", "O 0.02 9.36 9.44", "Ti 5.66 5.61 9.10", "Ti 1.89 9.41 9.09", "Ti 1.89 5.60 9.08", "Ti 5.58 9.42 9.07", "Ti 9.37 5.61 9.07", "Ti 9.53 9.41 9.07", "Ti 5.68 1.85 9.06", "Ti 1.90 1.85 9.06", "Ti 9.44 1.85 9.05", "O 1.90 7.48 8.70", "O 5.65 7.51 8.70", "O 9.42 7.51 8.69", "O 1.90 11.30 8.67", "O 5.75 3.73 8.67", "O 9.35 3.72 8.66", "O 9.49 11.30 8.64", "O 5.61 11.30 8.64", "O 1.86 3.73 8.63"]}, "run_times": ["r²SCAN+rVV10 relaxation of the starting surface in our DFT code, with other functionals' single points (126 atoms): 705 s on 16 vCPUs (AMD EPYC).", "r²SCAN+rVV10 relaxations of a gas in our DFT code, with other functionals' single points, 3 runs (2 to 5 atoms): 167 to 1,851 s each on 8 vCPUs (AMD EPYC).", "r²SCAN+rVV10 relaxations with the treatment undone, in our DFT code (126 atoms): 137 s on 16 vCPUs (AMD EPYC).", "HSE06 single points in our DFT code, from r²SCAN+rVV10's states, 2 runs (126 to 138 atoms): 58 to 135 s each on one H100.", "basin hopping on the learned potentials PET-MAD-XS and PET-MAD-S (1.6), 3 runs (138 atoms): 3,341 to 4,836 s each on 16 vCPUs (AMD EPYC, Intel Xeon).", "random changes to structures, with no calculation: 9 s on 4 vCPUs (AMD EPYC).", "relaxations with a learned potential, and not DFT, 3 runs (138 atoms): 3 to 47 s each on one shared H100.", "r²SCAN+rVV10 relaxations of a coverage's candidates in our DFT code, with other functionals' single points, 2 runs (138 atoms): 938 to 3,392 s each on 16 vCPUs (AMD EPYC).", "r²SCAN+rVV10 relaxations of the surfaces that products leave behind, in our DFT code, with other functionals' single points (133 atoms): 2,239 s on 16 vCPUs (AMD EPYC)."]}